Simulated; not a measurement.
{"material": "amorphous SiO₂/largely crystalline HfO₂ with an oxide layer of 75% B and 25% Lu", "family": "dipole layers between amorphous silica and largely crystalline hafnia", "design": {"dopant": "Lu", "codopant": "B", "share": 75}, "added_cations_1e14_per_cm2": {"B": 5.44, "Lu": 1.81}, "method": "Learned potentials made this structure. NEP89 quenched the two films, and PET-MAD relaxed them, and then, with every mass set to 25 u, melted the middle of the stack at 5000 K, held it at 3200 K for 4.5 ps, cooled it to 1400 K in 9 ps and then to 100 K, and relaxed it. r²SCAN at 500 eV (PAW, Γ point, dipole correction) then relaxed it for up to 12 steps, towards 0.12 eV/Å. Atoms tagged 0 stayed where the potentials put them, and those tagged 2 moved as one body. The undoped stacks' and crystalline oxides' values were calculated beforehand in the DFT code, with the same PAW files. A threshold shift is the vacuum step of a blank, which is the same stack with a layer of HfO₂, less this stack's.", "check_against_measurements": "This method missed its check: for six elements, differences between mean shifts were 0.32 V off, where 0.25 was allowed and predicting no change gives 0.44. That supports a large change's direction, and not its size. The other quantities are unchecked. No measured shift was compared for B. No measured shift was compared for Lu.", "limits": "There is no silicon channel, gate metal or fixed charge, and the layer was put at the interface by hand. The potentials have no explicit long-range electrostatics. PET-MAD's energies favour large dipoles more than r²SCAN's do, so it probably exaggerates differences between layers. The slab's free faces can set its gap. The melt's height is fixed by an assumed volume for each oxide, which the added thickness mostly repeats.", "note": "This is one small glass. Its step scatters from glass to glass by 0.6 to 1.2 V, depending on the layer, so only the mean of many is a prediction. A state's shares are as the DFT code divides it among the atoms, and another division would give other shares.", "zero_of_the_shifts": "The blank only adds HfO₂ to HfO₂, which should shift nothing, yet its vacuum step lies 0.26 ± 0.05 V from that of the stack with no layer, for an unknown cause. So the zero of these shifts is unsure by about that much, and those from the blank were mostly more negative than the measured ones. This layer's mean shift is negative from the blank and positive from the stack with no layer, so the calculation doesn't show which way it moves a threshold.", "threshold_shift_of_all_cells_V": {"mean": -0.133, "standard_error": 0.079, "cells": 128, "mean_from_the_stack_with_no_layer": 0.132}, "r2SCAN": {"vacuum_step_hafnia_less_silica_eV": -1.401, "slab_gap_eV": 4.538, "highest_filled_state_shares": {"O": 0.95, "Si": 0.0, "Hf": 0.05, "B": 0.0, "Lu": 0.0}, "lowest_empty_state_shares": {"O": 0.4, "Si": 0.0, "Hf": 0.6, "B": 0.0, "Lu": 0.0}, "threshold_shift_V": -0.149, "largest_force_left_eV_per_angstrom": 0.08, "dopants": {"B": {"effective_coordination_number": 2.95, "oxygen_bond_angstrom": 1.371, "share_of_its_oxygens_on_Si": 0.19, "share_of_its_oxygens_on_Hf": 0.62}, "Lu": {"effective_coordination_number": 4.49, "oxygen_bond_angstrom": 2.195, "share_of_its_oxygens_on_Si": 0.3, "share_of_its_oxygens_on_Hf": 0.4}}, "Si_O_Si_bridges": 44, "oxygens_on_one_Si": 8, "O_O_bonds": 0}, "structure_from_the_learned_potentials": {"cell_angstrom": [10.5, 10.5, 29.0], "elements": "O O Si O O O O O O O Si O O O Si Si O O Si Si O O Si Si O O Si O Si Si O Si Si Si Si Si O Si Si O Si O Si O O O O O Si O O O O O O Si O O O O O O O Si O O Si O O O O O Hf O O Hf O O O O O Hf Hf Hf O Hf O O O O Hf O O O Hf O O Hf Hf O O O O O O O Hf O O O Hf Hf Hf O O O O O O O O Hf O O O Hf Hf Hf O Hf O Hf O O Hf O O O O Hf Hf Hf O O O B B O O Lu B O O O B O O B B O Lu O O O", "tags": "01011101001011010000100101111100011100000000010100001111011111011111100021121221221111222221221111221121121221112112212122112112122221121122122111111111111111111111", "positions_angstrom": [[8.918, 8.432, 8.511], [3.307, 0.723, 12.278], [9.775, 1.052, 7.278], [7.986, 10.261, 10.245], [9.317, 5.908, 12.41], [5.55, 10.458, 11.153], [4.837, 8.443, 8.109], [0.208, 4.044, 13.095], [6.283, 1.078, 8.725], [0.777, 1.049, 6.69], [8.313, 7.213, 12.408], [5.702, 6.305, 5.681], [2.743, 3.307, 12.484], [5.035, 6.747, 10.138], [7.134, 6.383, 6.553], [2.91, 1.92, 13.33], [3.78, 4.45, 5.426], [2.109, 9.531, 5.566], [1.842, 8.138, 6.407], [5.511, 2.351, 8.08], [2.15, 7.129, 16.202], [2.535, 3.349, 7.38], [4.111, 5.93, 6.077], [7.823, 3.623, 10.432], [6.579, 3.515, 7.857], [3.622, 7.069, 14.274], [0.567, 0.948, 10.041], [4.689, 4.89, 11.898], [2.72, 7.447, 12.941], [9.169, 9.163, 10.007], [4.159, 5.885, 7.701], [8.142, 3.76, 7.579], [2.794, 3.078, 8.949], [0.038, 1.09, 14.635], [3.096, 4.628, 11.61], [9.981, 2.736, 12.414], [8.94, 2.442, 6.978], [2.239, 0.499, 6.264], [9.228, 8.556, 6.921], [8.087, 7.658, 6.151], [5.133, 6.892, 8.544], [8.111, 5.044, 6.554], [3.501, 2.99, 6.115], [4.367, 2.756, 9.148], [4.866, 2.257, 6.605], [0.293, 1.816, 11.373], [2.849, 6.98, 5.758], [6.842, 4.865, 10.548], [3.508, 9.333, 8.439], [3.264, 0.193, 7.545], [6.653, 6.576, 8.096], [2.259, 8.384, 7.976], [8.859, 8.047, 11.141], [2.479, 6.076, 12.049], [3.964, 2.15, 14.519], [3.993, 10.004, 11.457], [0.204, 7.961, 6.464], [2.6, 4.283, 10.062], [7.014, 2.233, 10.7], [6.716, 6.782, 12.243], [3.685, 8.591, 12.218], [1.506, 1.491, 14.048], [8.663, 4.085, 9.09], [6.692, 0.708, 10.252], [3.367, 9.785, 9.969], [8.829, 3.51, 11.65], [5.813, 5.843, 11.253], [1.865, 1.762, 9.418], [9.462, 1.758, 13.594], [9.102, 10.183, 6.669], [2.8, 1.732, 5.333], [9.939, 0.973, 8.898], [10.427, 8.068, 23.24], [5.243, 10.477, 19.964], [7.532, 2.311, 19.033], [6.927, 2.82, 23.243], [1.602, 5.312, 19.981], [1.68, 4.113, 23.615], [3.427, 1.344, 21.853], [5.104, 5.251, 20.036], [10.425, 9.319, 21.657], [3.427, 2.818, 23.241], [4.456, 2.566, 16.387], [0.129, 9.383, 19.498], [10.303, 10.052, 14.922], [8.656, 6.629, 18.346], [8.677, 1.674, 23.667], [3.427, 6.595, 21.855], [6.928, 6.594, 21.855], [8.675, 9.363, 23.615], [8.677, 5.482, 22.142], [8.809, 10.396, 19.921], [10.428, 6.597, 21.851], [1.676, 1.672, 23.665], [1.31, 2.078, 17.5], [6.932, 5.371, 18.104], [5.114, 8.003, 19.575], [10.494, 4.064, 19.599], [3.427, 8.068, 23.242], [5.177, 1.672, 23.666], [1.76, 10.493, 20.089], [1.283, 7.952, 13.396], [10.426, 1.346, 21.854], [9.979, 2.539, 18.402], [6.908, 7.863, 17.735], [5.178, 6.922, 23.667], [5.268, 6.566, 18.263], [6.926, 9.318, 21.658], [10.426, 4.069, 21.66], [6.203, 9.676, 15.628], [7.058, 9.338, 19.416], [8.351, 1.864, 17.35], [6.928, 8.067, 23.242], [10.345, 8.0, 17.963], [8.464, 7.888, 19.814], [5.173, 4.113, 23.615], [8.674, 4.114, 23.617], [4.656, 7.06, 16.33], [6.927, 1.345, 21.855], [4.96, 3.16, 18.567], [8.679, 6.922, 23.667], [5.177, 0.232, 22.142], [1.07, 10.449, 17.699], [1.722, 2.815, 19.402], [3.427, 4.068, 21.657], [3.341, 4.09, 19.319], [6.695, 3.953, 19.533], [1.676, 0.233, 22.14], [5.639, 4.077, 15.83], [5.177, 5.483, 22.143], [5.176, 9.362, 23.615], [8.676, 0.234, 22.142], [6.927, 4.067, 21.659], [1.797, 8.013, 19.648], [3.558, 9.325, 19.651], [1.675, 9.363, 23.613], [10.307, 1.865, 16.075], [8.648, 5.037, 19.95], [3.427, 9.317, 21.658], [10.427, 2.818, 23.243], [1.519, 6.713, 18.181], [1.676, 5.483, 22.143], [1.676, 6.922, 23.667], [2.97, 0.954, 16.854], [7.457, 5.364, 15.003], [6.964, 4.231, 15.726], [2.42, 10.296, 17.348], [7.927, 3.444, 16.262], [8.386, 7.89, 13.882], [0.003, 8.042, 14.974], [3.426, 7.078, 15.633], [6.152, 1.396, 16.548], [3.374, 5.815, 18.238], [7.56, 10.392, 17.527], [6.548, 0.081, 16.521], [8.754, 6.866, 16.214], [10.417, 5.415, 18.057], [9.985, 5.17, 13.319], [8.723, 5.865, 15.289], [0.186, 9.829, 10.368], [6.681, 7.712, 15.471], [9.911, 5.597, 14.669], [3.199, 9.257, 17.671], [2.728, 3.472, 17.139]]}, "structure_after_r2SCAN": {"cell_angstrom": [10.5, 10.5, 29.0], "elements": "O O Si O O O O O O O Si O O O Si Si O O Si Si O O Si Si O O Si O Si Si O Si Si Si Si Si O Si Si O Si O Si O O O O O Si O O O O O O Si O O O O O O O Si O O Si O O O O O Hf O O Hf O O O O O Hf Hf Hf O Hf O O O O Hf O O O Hf O O Hf Hf O O O O O O O Hf O O O Hf Hf Hf O O O O O O O O Hf O O O Hf Hf Hf O Hf O Hf O O Hf O O O O Hf Hf Hf O O O B B O O Lu B O O O B O O B B O Lu O O O", "tags": "01011101001011010000100101111100011100000000010100001111011111011111100021121221221111222221221111221121121221112112212122112112122221121122122111111111111111111111", "positions_angstrom": [[8.918, 8.432, 8.511], [3.426, 0.726, 12.266], [9.775, 1.052, 7.278], [8.049, 10.292, 10.229], [9.387, 5.92, 12.314], [5.629, 10.433, 11.13], [4.837, 8.443, 8.109], [0.333, 4.1, 12.962], [6.283, 1.078, 8.725], [0.777, 1.049, 6.69], [8.407, 7.239, 12.354], [5.702, 6.305, 5.681], [2.839, 3.312, 12.436], [5.067, 6.761, 10.14], [7.134, 6.383, 6.553], [3.087, 1.954, 13.288], [3.78, 4.45, 5.426], [2.109, 9.531, 5.566], [1.842, 8.138, 6.407], [5.511, 2.351, 8.08], [2.443, 7.28, 16.096], [2.535, 3.349, 7.38], [4.111, 5.93, 6.077], [7.848, 3.632, 10.447], [6.579, 3.515, 7.857], [3.822, 7.012, 14.155], [0.593, 0.949, 10.018], [4.736, 4.936, 11.901], [2.852, 7.446, 12.89], [9.22, 9.188, 9.976], [4.159, 5.885, 7.701], [8.142, 3.76, 7.579], [2.794, 3.078, 8.949], [0.232, 1.151, 14.604], [3.153, 4.651, 11.577], [10.061, 2.779, 12.376], [8.94, 2.442, 6.978], [2.239, 0.499, 6.264], [9.228, 8.556, 6.921], [8.087, 7.658, 6.151], [5.133, 6.892, 8.544], [8.111, 5.044, 6.554], [3.501, 2.99, 6.115], [4.367, 2.756, 9.148], [4.866, 2.257, 6.605], [0.327, 1.82, 11.344], [2.849, 6.98, 5.758], [6.876, 4.876, 10.56], [3.508, 9.333, 8.439], [3.264, 0.193, 7.545], [6.653, 6.576, 8.096], [2.259, 8.384, 7.976], [8.927, 8.063, 11.087], [2.512, 6.091, 12.012], [4.189, 2.228, 14.426], [4.077, 10.006, 11.427], [0.204, 7.961, 6.464], [2.62, 4.301, 10.044], [7.035, 2.242, 10.688], [6.801, 6.826, 12.216], [3.812, 8.58, 12.164], [1.714, 1.523, 14.061], [8.663, 4.085, 9.09], [6.742, 0.716, 10.235], [3.396, 9.81, 9.962], [8.834, 3.496, 11.682], [5.87, 5.879, 11.256], [1.884, 1.759, 9.398], [9.632, 1.826, 13.607], [9.102, 10.183, 6.669], [2.8, 1.732, 5.333], [9.939, 0.973, 8.898], [10.774, 8.255, 23.087], [5.591, 10.665, 19.8], [7.866, 2.514, 18.918], [7.273, 3.007, 23.089], [1.946, 5.494, 19.838], [2.026, 4.301, 23.461], [3.773, 1.532, 21.699], [5.432, 5.44, 19.885], [10.772, 9.507, 21.503], [3.773, 3.006, 23.087], [4.751, 2.717, 16.254], [0.449, 9.55, 19.325], [10.459, 10.122, 14.898], [8.989, 6.795, 18.216], [9.024, 1.862, 23.513], [3.773, 6.783, 21.701], [7.274, 6.782, 21.701], [9.022, 9.55, 23.461], [9.024, 5.67, 21.988], [9.15, 10.614, 19.76], [10.774, 6.785, 21.697], [2.022, 1.86, 23.511], [1.62, 2.238, 17.396], [7.246, 5.571, 17.962], [5.399, 8.175, 19.453], [10.822, 4.248, 19.455], [3.774, 8.256, 23.088], [5.523, 1.86, 23.513], [2.093, 10.686, 19.922], [1.47, 8.028, 13.403], [10.773, 1.533, 21.7], [10.299, 2.725, 18.297], [7.221, 8.063, 17.633], [5.524, 7.11, 23.513], [5.575, 6.759, 18.134], [7.272, 9.506, 21.504], [10.772, 4.257, 21.507], [6.479, 9.86, 15.512], [7.413, 9.538, 19.265], [8.654, 2.054, 17.224], [7.275, 8.255, 23.088], [10.696, 8.178, 17.736], [8.894, 8.123, 19.639], [5.519, 4.301, 23.462], [9.02, 4.302, 23.463], [4.942, 7.234, 16.179], [7.274, 1.533, 21.701], [5.286, 3.338, 18.43], [9.026, 7.11, 23.513], [5.523, 0.42, 21.988], [1.39, 10.602, 17.537], [2.051, 2.996, 19.272], [3.773, 4.256, 21.503], [3.67, 4.257, 19.174], [7.022, 4.151, 19.386], [2.022, 0.42, 21.986], [5.918, 4.224, 15.696], [5.523, 5.67, 21.989], [5.523, 9.55, 23.461], [9.022, 0.421, 21.988], [7.273, 4.255, 21.505], [2.096, 8.202, 19.533], [3.895, 9.539, 19.505], [2.021, 9.551, 23.459], [10.55, 1.964, 16.024], [8.981, 5.246, 19.802], [3.774, 9.505, 21.504], [10.774, 3.006, 23.089], [1.862, 6.886, 18.081], [2.022, 5.671, 21.989], [2.022, 7.11, 23.513], [3.349, 1.122, 16.86], [7.71, 5.519, 14.871], [7.241, 4.403, 15.61], [2.748, 10.445, 17.238], [8.224, 3.661, 16.182], [8.551, 7.946, 13.8], [0.322, 8.131, 15.086], [3.704, 7.167, 15.505], [6.497, 1.598, 16.391], [3.702, 5.979, 18.088], [7.864, 10.579, 17.393], [6.859, 0.274, 16.381], [9.038, 6.976, 16.112], [10.753, 5.603, 17.929], [10.137, 5.241, 13.2], [8.978, 6.007, 15.154], [0.246, 9.832, 10.331], [6.966, 7.891, 15.371], [10.156, 5.715, 14.532], [3.493, 9.371, 17.531], [3.024, 3.634, 16.998]]}, "run_times": ["melt and quench of 2 cells with the learned potential PET-MAD, 64 runs (164 atoms): 1,990 to 3,538 s each on 4 vCPUs (AMD EPYC, Intel Xeon).", "r²SCAN relaxation, 128 runs (164 atoms): 103 to 1,039 s each on 16 vCPUs (AMD EPYC, Intel Xeon).", "HSE06 single point, 4 runs (164 atoms): 439 to 869 s each on 16 vCPUs (AMD EPYC, Intel Xeon)."]}